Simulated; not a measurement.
{"fragment": "MoBr3", "formula": "MoBr3", "face": "Mo₅Si₃(110)", "about": "Part of a network of reactions for the thermal atomic layer deposition of Mo5Si3 on itself. The slab was cut from the crystal at rev-vdW-DF2's lattice (a = 9.661, c = 4.905 Å), and is 6.8 Å thick, with its lowest 39% of atoms held and Si outermost. In rev-vdW-DF2 it had the lowest surface energy of 18 endings of 3 low-index faces that aren't polar, each in its smallest cell, at chemical potentials midway between those of the film's equilibria with its two neighbouring solids. In rev-vdW-DF2's tests of this slab with Cl, CO and an adatom, a finer k-mesh than the energies' moved an energy of adsorption by up to 0.01 eV (0.7%), a wider cell (where the site was the same) by 0.010 eV (0.5%), and more held layers by 0.11 eV (5.8%), where the percentages are of those energies' mean size.", "method": "Plane-wave PAW DFT. rev-vdW-DF2 made the structures and vibrations, from starts that learned potentials proposed, and r²SCAN+rVV10, optB88-vdW and RPBE are single points on those structures. optB88-vdW is close kin to rev-vdW-DF2, so their agreement shows little, and RPBE has no dispersion, so it binds large fragments too weakly. A star marks what is adsorbed. Each fragment is alone in its cell on a clean face, where a film that grows is crowded and rough. Energies are electronic, with no zero-point energy unless they say so. The slab is Mo30Si24, with its lowest 21 atoms held, in a cell of 1.01 nm² by 22.5 Å, with a dipole correction. Its k-mesh is 2×2 shifted for structures and 3×3 for energies, which are extrapolated from a Gaussian smearing of 0.2 eV. Each energy had a search for lower electronic states. rev-vdW-DF2's also tested for a magnet, and the other methods have spin only where it found one. Free molecules and solids were relaxed in rev-vdW-DF2 too, in cells and meshes of their own, and each method has one cutoff for them and the slab. Atoms count as bonded within 1.22 times the sum of their covalent radii plus 0.1 Å, and hollows of different stacking aren't told apart. Wavenumbers are with the slab held still, so by the reduced mass the stretch of a bond to one of its atoms is too low, by up to about half where that atom is much the lighter.", "search": "The learned potential PET-MAD relaxed 112 starts, which were made by docking it at random sites. It then tried 64 changes to the lowest. Another learned potential relaxed 144 more starts. DFT relaxed 2 of the proposed structures.", "known_errors": ["Against 9 binding energies of H, O and small molecules on Ru, Rh and Ir, derived from measurements, the mean absolute error was 0.33 eV (29% of the mean size) in rev-vdW-DF2, 0.49 (43%) in r²SCAN+rVV10, 0.33 (29%) in optB88-vdW and 0.29 (25%) in RPBE. In rev-vdW-DF2, all of them were too strong. RPBE's error is mostly that of NH₃ and two alkanes, which it binds too weakly or not at all. In rev-vdW-DF2, 7 differences between them of over 0.2 eV (0.61 on average) were 25% off, and 100% had the right sign. So rev-vdW-DF2 missed our pass mark (0.2 eV and 25%, with differences under 50% off and 85% right in sign). Trends between faces are barely tested. No measured case had a halogen, a precursor or a large ligand, or was on Mo or a compound.", "In all 26 whole reactions that were checked against tabulated enthalpies (of metal halides, carbonyls and RuO₄), all four methods put the way from the gaseous precursor to the film too far uphill, by a mean 1.6 to 1.9 eV a molecule (47% to 57% of the mean size). Their spread doesn't show this error, and how it's shared among the steps is unknown.", "A random 75 early fragments were searched again, about three times as hard and from another seed. In rev-vdW-DF2 that found a state over 0.1 eV lower (3% of a mean formation energy) in 6 of them, by at most 0.8 eV. The larger ones among them had had about 50 to 65 starts on PET-MAD, where later ones have 112."], "first_starts_that_became_something_else_on_PET-MAD": {"MoBr2* + Br*": 8}, "adsorption_energy_eV": {"reaction": "MoBr3(g) → MoBr3*", "unpaired_electrons_in_the_gas": 3, "rev-vdW-DF2": -5.29, "r²SCAN+rVV10": -5.14, "optB88-vdW": -5.13, "RPBE": -3.49, "range": "1.80 eV, 38% of their mean size (0.16 eV without RPBE)", "signs": "agree"}, "formation_energy_eV": {"reaction": "Mo(solid) + 3 HBr(g) → MoBr3* + 1.5 H2(g)", "rev-vdW-DF2": -4.41, "r²SCAN+rVV10": -4.7, "optB88-vdW": -4.55, "RPBE": -3.14, "range": "1.56 eV, 37% of their mean size (0.29 eV without RPBE)", "signs": "agree"}, "desorption": {"about": "Whole, by detailed balance with an ideal gas, assuming that every collision sticks with no barrier, on 15 sites a nm². It may react sooner. The adsorbate's atoms vibrate harmonically on a rigid slab, with imaginary modes and those under 50 cm⁻¹ raised to that, which understates the entropy of what is loosely bound.", "°C": [200, 300, 400], "rev-vdW-DF2_zero_point_change_on_adsorbing_eV": 0.03, "free_energy_of_adsorption_at_10_Pa_eV": {"rev-vdW-DF2": [-3.77, -3.47, -3.17], "r²SCAN+rVV10": [-3.62, -3.31, -3.01], "optB88-vdW": [-3.6, -3.3, -3.0], "RPBE": [-1.97, -1.66, -1.36]}, "log10_rate_constant_per_s": {"rev-vdW-DF2": [-36.5, -26.9, -20.1], "r²SCAN+rVV10": [-34.9, -25.5, -19.0], "optB88-vdW": [-34.7, -25.4, -18.9], "RPBE": [-17.3, -11.0, -6.6], "range": [19.2, 15.9, 13.5], "range_without_RPBE": [1.8, 1.5, 1.2]}}, "in_rev-vdW-DF2": {"bonded": "Mo to 3 Mo and 3 Si; Br to 2 Mo (×2)", "bonds_to_the_slab_Å": {"Mo1–Si(s)": [2.44, 2.44, 2.45], "Mo1–Mo(s)": [2.95, 2.95, 2.95], "Br2–Mo(s)": [2.61, 2.68], "Br4–Mo(s)": [2.61, 2.68]}, "own_bonds_Å": {"Mo1–Br2": 2.86, "Mo1–Br3": 2.5, "Mo1–Br4": 2.86}, "bader_charge_e": -0.77, "bader_charges_e": {"Mo1": 0.56, "Br2": -0.43, "Br3": -0.48, "Br4": -0.43}, "work_function_eV": {"clean": 4.92, "with_it": 5.38}, "d_band_centre_of_the_bonded_atoms_when_clean_eV": -0.34, "largest_move_of_a_slab_atom_Å": 0.17, "wavenumbers_cm-1": "42 49 77 79 107 108 129 144 168 171 206 262", "structure_Å": "Mo1 0.00 0.00 0.79; Br2 0.62 -2.73 1.38; Br3 0.35 0.38 3.24; Br4 -2.77 0.41 1.38; Mo(s) 0.61 0.66 -2.02; Si(s) -1.09 -1.17 -1.06; Mo(s) -1.95 1.48 -0.86; Mo(s) 1.63 -1.84 -0.86; Si(s) 2.25 0.62 0.09; Si(s) 0.46 2.29 0.09; Mo(s) -0.18 -3.82 -0.93; Mo(s) -3.79 -0.46 -0.93"}, "run_times": ["a search for a fragment's poses with the learned potential PET-MAD (58 atoms): 451 s on 16 vCPUs (AMD EPYC).", "relaxations with a learned potential, and not DFT (58 atoms): 30 s on one shared H100.", "rev-vdW-DF2 relaxation of a slab, 3 runs (54 to 58 atoms): 20 to 104 s each on 16 vCPUs (AMD EPYC, Intel Xeon).", "rev-vdW-DF2 single point on a slab, with a search for lower electronic states, 3 runs (54 to 58 atoms): 14 to 204 s each on 16 vCPUs (AMD EPYC, Intel Xeon).", "r²SCAN+rVV10 single point on a slab, with a search for lower electronic states, 2 runs (54 to 58 atoms): 105 to 160 s each on 16 vCPUs (Intel Xeon).", "optB88-vdW single point on a slab, with a search for lower electronic states, 2 runs (54 to 58 atoms): 19 to 59 s each on 16 vCPUs (AMD EPYC, Intel Xeon).", "RPBE single point on a slab, with a search for lower electronic states, 2 runs (54 to 58 atoms): 16 to 45 s each on 16 vCPUs (AMD EPYC, Intel Xeon).", "rev-vdW-DF2 force constants of an adsorbate by finite differences in the DFT code (58 atoms): 213 s on 16 vCPUs (AMD EPYC)."]}